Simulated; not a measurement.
{"formula": "Pd2HfIn", "space_group": "P4/mmm", "property": "electric field gradients and quadrupole couplings", "method": {"name": "r²SCAN", "program": "our DFT code", "known_error": "In our tests on 74 crystals, 83 quadrupole couplings of various elements lay typically 10% from the measured ones, and within 25% four times in five, though small ones can be far off."}, "notes": ["The gradients are for atoms at rest. Vzz is the tensor's principal value of largest size. A coupling is the size of eQVzz/h, for the isotope's tabulated quadrupole moment Q (Stone, IAEA, INDC(NDS)-0833, 2021).", "Spin–orbit coupling is left out, which can move the gradients at and beside Hf and In. In our tests it moved some heavy elements' by next to nothing, and Bi's in Bi₂Se₃ by over half.", "The gradient at Pd is what is left of large parts that cancel. In our repeats of gradients over 0.3 × 10²¹ V/m² that passed our other checks, our DFT code's and VASP's sizes differed by over a quarter at 3 of 36 sites of Pd and 12 of 55 of Pt."], "caution": "Some of these results are doubtful; see the notes after them.", "structure": {"cell": {"a": 3.369, "c": 6.382}, "sites": [["Pd", "2g", 0, 0, 0.2285], ["Hf", "1c", 0.5, 0.5, 0], ["In", "1d", 0.5, 0.5, 0.5]], "relaxed_in": "r²SCAN", "starting_structure": "a calculated one from the Alexandria database"}, "values": {"sites": {"Pd": {"Vzz_1e21_V_per_m2": -7.35, "asymmetry": 0.0, "isotope": "105Pd", "quadrupole_coupling_size_MHz": 117, "highest_NQR_line_MHz": 35.2}, "Hf": {"Vzz_1e21_V_per_m2": 7.63, "asymmetry": 0.0, "isotope": "177Hf", "quadrupole_coupling_size_MHz": 621, "highest_NQR_line_MHz": 133}, "In": {"Vzz_1e21_V_per_m2": -15.8, "asymmetry": 0.0, "Vzz_axis": "along c (towards a neighbouring Hf)", "isotope": "115In", "quadrupole_coupling_size_MHz": 296, "highest_NQR_line_MHz": 49.3}}}, "ground_state": {"method": "r²SCAN", "program": "our DFT code", "energy_above_hull_meV_per_atom": 60, "magnetic_order": "none"}, "notes_on_the_results": {"notes": ["By Löwdin's projections, In's p orbital along the axis of Vzz holds 0.97 electrons, and the two across it 0.68 each on average. These counts move charge from anions to cations, so they compare only between sites with like neighbours, and to about 0.03 electron. In our tests such counts followed large changes of a gradient, but not always those of about 10%.", "At Pd and Hf, a coarser mesh of k-points may change the gradient by up to a quarter, or by 0.04 × 10²¹ V/m² where it is small.", "The remaining notes are on the crystal's structure and ground state.", "The crystal lies 60 meV per atom above another structure of this formula, one from the Materials Project in space group Fm-3m."]}, "run_times": {"this_property": ["Our DFT code, r²SCAN single point with electric field gradients (4 atoms, 13,824 k-points): 22 s on 16 vCPUs (Intel Xeon).", "Our DFT code, r²SCAN single point with electric field gradients (4 atoms, 5,202 k-points): 42 s on 4 vCPUs (Intel Xeon).", "Our DFT code, r²SCAN single point (4 atoms, 2,744 k-points): 39 s on 4 vCPUs (Intel Xeon).", "Together these used 11 vCPU-minutes."]}}